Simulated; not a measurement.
{"formula": "Fe2Se3S", "space_group": "Pm", "property": "surface energy and band edges", "of": {"face": "(1 1 0)", "terminations": ["2 Se, with 2 Fe at 0.59 Å beneath it as cut", "SeS, with 2 Fe at 0.61 Å beneath it as cut"]}, "method": {"name": "r²SCAN on a slab, with HSE06 for the band edges that are marked so", "program": "dft", "known_error": "In our tests on ten faces, ionisation energies were on average 0.4 eV off in HSE06 and 0.8 in r²SCAN, and up to 1.1 and 1.7 too low (MgO), and seven faces' affinities 0.3 and 0.4 eV off on average, and up to 0.9 and 1.2; the surface energy is untested."}, "notes": ["The slab has no spin, so any moment that Fe would take up at the face is left out.", "The cut breaks 9.0 Fe–Se (2.35 to 2.37 Å) and 3.0 Fe–S (2.31 Å) bonds per nm², for the two new faces together.", "The slab's two sides differ, so its energy and stress are their means, and any pair of numbers is in the order of the terminations.", "The slab is bare and stoichiometric. A learned potential (PET-OMat) chose its cut and starting positions, from which r²SCAN relaxed it, with its middle held. A reconstruction may have been missed."], "caution": "Some of these results are doubtful; see the notes after them.", "structure": {"cell": {"a": 4.704, "b": 3.534, "c": 5.674, "beta": 91.01}, "sites": [["Fe", "1a", 0, 0, 0], ["Fe", "1b", 0.4848, 0.5, 0.4875], ["Se", "1a", 0.2013, 0, 0.6242], ["Se", "1a", 0.7759, 0, 0.3632], ["Se", "1b", 0.6998, 0.5, 0.869], ["S", "1b", 0.2789, 0.5, 0.1254]], "relaxed_in": "r²SCAN", "starting_structure": "a calculated one from the Open Quantum Materials Database", "slab": {"atoms": 42, "thickness_A": 19.8, "surface_cell": {"a": 5.67, "b": 5.88, "gamma": 89.2}}}, "values": {"mean_surface_energy_J_per_m2": 0.81, "ionisation_energy_eV": [4.98, 5.0], "electron_affinity_eV": [4.15, 4.17], "ionisation_energy_hse06_eV": [5.32, 5.43], "electron_affinity_hse06_eV": [3.72, 3.83], "mean_tensile_surface_stress_averaged_over_directions_N_per_m": 0.4, "outer_atoms_move_out_from_slab_middle_A": [{"Se": -0.03}, {"S": -0.19, "Se": -0.03}]}, "ground_state": {"method": "r²SCAN", "program": "dft", "energy_above_hull_meV_per_atom": 38, "magnetic_order": "none"}, "notes_on_the_results": {"notes": ["The band edges in HSE06 rest on its gap for the crystal, of 1.61 eV. If this gap lies between the filled and the empty d levels of Fe, HSE06 may overstate it, since in pyrite it sets such levels over 1 eV farther apart than GW does (Zhang and Jiang, 2021, Front. Chem. 9, 747972).", "The remaining notes are on the crystal's structure and ground state.", "At its size, the gap in r²SCAN is typically 20 to 40% too narrow, by our tests, and can be under half the real one."]}, "run_times": {"this_property": ["The learned potential PET-OMat, first guess at the structure, which DFT may not use (6 atoms): 8 s on 4 vCPUs (AMD EPYC).", "The learned potential PET-OMat, screening and relaxations of candidate slabs, 4 runs (at most 128 atoms): from 37 s (1 face) to 3.4 min (13 faces) on 16 vCPUs (AMD EPYC), summing to 5.8 min.", "r²SCAN single point, 16 runs: from 16 s (24 atoms, 48 k-points, cell with vacuum) to 2.2 min (42 atoms, 25 k-points, cell with vacuum) on 16 vCPUs, summing to 12 min.", "r²SCAN single point, 10 runs: from 14 s (6 atoms, 288 k-points) to 47 s (18 atoms, 48 k-points, cell with vacuum) on 4 vCPUs, summing to 5.6 min.", "r²SCAN relaxation in a fixed cell, 12 runs (cell with vacuum): from 18 s (18 atoms, 35 k-points, 7 steps) to 62 s (30 atoms, 77 k-points, 5 steps) on 16 vCPUs (AMD EPYC), summing to 6.6 min.", "r²SCAN single point with band energies, 3 runs (cell with vacuum): from 35 s (24 atoms, 48 k-points, bands at 37 k-points) to 96 s (42 atoms, 25 k-points, bands at 38 k-points) on 16 vCPUs (AMD EPYC), summing to 2.8 min.", "r²SCAN single point with band energies, 2 runs (6 atoms, bands at 1 k-point): 11 s (160 k-points) and 16 s (192 k-points) on 4 vCPUs (Intel Xeon).", "HSE06 single point with band energies (6 atoms, 160 k-points, bands at 9 k-points): 20 s on 16 vCPUs (AMD EPYC).", "HSE06 single point, 5 runs (cell with vacuum): from 38 s (18 atoms, 20 k-points) to 2.2 min (18 atoms, 24 k-points) on 16 vCPUs (AMD EPYC), summing to 6.4 min.", "Together these used 9.4 vCPU-hours.", "These runs were for 5 cuts of its faces together."]}}